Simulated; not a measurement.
{"formula": "AgCrBr4", "space_group": "P2/m", "property": "one free layer's structure and bands, and the energy to peel it off the crystal", "method": {"name": "r²SCAN+U+rVV10 (U = 1 eV on Cr), with HSE06 for the gap that is marked so", "program": "dft", "known_error": "Layers with moments or a Hubbard U are all but untested against measurement, and in our tests of r²SCAN+rVV10 on others its exfoliation energies lay within the wide scatter of measurements for three crystals and 35% under the one measurement for a fourth, the gaps of 11 monolayers were on average a fifth narrower than tunnelling spectra give on a substrate (which itself narrows them), and the ionisation energies of three dichalcogenides were within 0.15 eV of the usual values on a substrate, so that with the narrow gaps their affinities came out 0.4 to 0.6 eV too large, while wide-gap BN's ionisation energy was 1.5 eV too small. Those tests were all without HSE06."}, "notes": ["The gap is called direct or indirect in the zone of the layer's magnetic cell.", "X lies along the layer's a, and Y along its b.", "Here k is in the reciprocal vectors of the layer's cell.", "The layer's gap and levels depend on the Hubbard U, and on the program: in our tests on three such layers, two programs' gaps differed by 0.03 to 0.5 eV.", "The layer's values leave out spin–orbit coupling.", "The free layer keeps the order of spins that it has within the crystal, and no other was tried.", "The shortest contact between the crystal's layers is Br–Br.", "The layer was relaxed with about 14 Å of vacuum between its images, keeping its symmetry, and wasn't tested for distortions or unstable vibrations. Its cell is converged to about 0.3% by its stress, with any steps made between relaxations in fixed cells.", "The space group and the ground state are the bulk crystal's, as are the sizes of the errors in the later notes, though their warnings about the method hold for the layer too.", "The remaining notes are on the crystal's structure and ground state.", "In our tests on five chlorides and bromides, the gap in r²SCAN with a U was up to 1.5 eV too narrow.", "r²SCAN+U+rVV10 can choose the wrong magnetic order, or give one to a crystal that really has none."], "caution": "Some of these results are doubtful; see the notes after them.", "values": {"exfoliation_energy_meV_per_Å2": 14.2, "exfoliation_energy_meV_per_atom": 62, "exfoliation_energy_from_a_better_stacking_meV_per_Å2": 14.7, "layer_band_gap_eV": 0.57, "layer_gap_is_direct": false, "layer_least_direct_gap_eV": 0.88, "layer_valence_top_at": "Y", "layer_conduction_bottom_at": "a point near k = (0.24, 0.5)", "layer_band_gap_hse06_eV": 1.58, "layer_ionisation_energy_eV": 5.96, "layer_electron_affinity_eV": 5.4, "layer_magnetic_order": "antiferromagnetic", "layer_thickness_between_outermost_nuclei_Å": 2.93, "layer_strain_when_freed_percent": {"least": 0.1, "greatest": 1.0}, "layer_spacing_in_the_crystal_Å": 6.02, "shortest_contact_between_layers_Å": 3.67}, "structure": {"free_layer": {"layer_group_in_its_standard_setting": "p2/m11", "cell": {"a": 3.731, "b": 14.214, "gamma": 90.0}, "columns": ["element", "x", "y", "height_Å", "moment_within_its_sphere_μB"], "atoms": [["Ag", 0.0, 0.0, 0.0, 0.0], ["Ag", 0.0, 0.5, 0.0, 0.0], ["Cr", 0.5, 0.25, 0.0, 2.92], ["Cr", 0.5, 0.75, 0.0, -2.92], ["Br", 0.0, 0.3163, -1.467, -0.06], ["Br", 0.0, 0.8163, -1.467, 0.06], ["Br", 0.5, 0.1056, -1.433, -0.03], ["Br", 0.5, 0.6056, -1.433, 0.03], ["Br", 0.5, 0.3944, 1.433, -0.03], ["Br", 0.5, 0.8944, 1.433, 0.03], ["Br", 0.0, 0.1837, 1.467, -0.06], ["Br", 0.0, 0.6837, 1.467, 0.06]], "relaxed_in": "r²SCAN+U+rVV10 (U = 1 eV on Cr)"}, "bulk_crystal": {"cell": {"a": 6.026, "b": 3.729, "c": 7.035, "beta": 89.09}, "sites": [["Ag", "1a", 0, 0, 0], ["Cr", "1f", 0, 0.5, 0.5], ["Br", "2m", 0.238, 0, 0.6364], ["Br", "2n", 0.2468, 0.5, 0.2079]], "relaxed_in": "r²SCAN+U+rVV10 (U = 1 eV on Cr)", "starting_structure": "a calculated one from the Alexandria database"}}, "ground_state": {"method": "r²SCAN+U+rVV10", "program": "dft", "energy_above_hull_meV_per_atom": 54, "magnetic_order": "antiferromagnetic", "kind_of_order_is_decided_in_this_method": false}, "notes_on_the_results": {"notes": ["By an estimate from runs of rigid layers, the crystal would gain 0.4 meV/Å² by sliding its layers to another stacking.", "Where the edges lie is less sure than the gap, since other valleys may come close.", "In HSE06, by the DFT code, at the same positions and without spin–orbit coupling, the layer's gap is 1.58 eV. The crystal's gap in HSE06 is 1.68 eV.", "The cell given is the layer's magnetic one, with 2 times the area of its chemical cell.", "The remaining notes are on the crystal's structure and ground state.", "The magnetic order is undecided, since the lowest states are too close to rank with confidence.", "The gap depends on the order: in r²SCAN+U+rVV10 and on the same k-points, another state, with a net moment of 3.0 μB per formula unit, has a gap that is 0.09 eV narrower."]}, "run_times": {"this_property": ["r²SCAN+U+rVV10 single point, 12 runs (12 atoms, spin-polarised): from 14 s to 52 s (both of those: 162 k-points) on 16 vCPUs (Intel Xeon), summing to 5.5 min.", "r²SCAN+U+rVV10 relaxation in a fixed cell, 4 runs (12 atoms, 27 k-points, spin-polarised, cell with vacuum): from 23 s to 26 s (both of those: 4 steps) on 16 vCPUs (Intel Xeon), summing to 98 s.", "r²SCAN+U+rVV10 single point with band energies, 3 runs (12 atoms, 27 k-points, spin-polarised, cell with vacuum): from 27 s (bands at 20 k-points) to 43 s (bands at 68 k-points) on 16 vCPUs (Intel Xeon), summing to 1.7 min.", "HSE06 single point with band energies (12 atoms, 10 k-points, bands at 6 k-points, spin-polarised, cell with vacuum): 65 s on 32 vCPUs (Intel Xeon).", "HSE06 single point with band energies (12 atoms, 24 k-points, bands at 6 k-points, spin-polarised): 44 s on 16 vCPUs (Intel Xeon).", "Together these used 3.1 vCPU-hours."]}}